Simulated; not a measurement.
{"material": "amorphous SiO₂/largely crystalline HfO₂ with an oxide layer of 75% Cs and 25% Mg", "family": "dipole layers between amorphous silica and largely crystalline hafnia", "design": {"dopant": "Cs", "codopant": "Mg", "share": 25}, "added_cations_1e14_per_cm2": {"Cs": 5.44, "Mg": 1.81}, "method": "Learned potentials made this structure. NEP89 quenched the two films, and PET-MAD relaxed them, and then, with every mass set to 25 u, melted the middle of the stack at 5000 K, held it at 3200 K for 4.5 ps, cooled it to 1400 K in 9 ps and then to 100 K, and relaxed it. r²SCAN at 500 eV (PAW, Γ point, dipole correction) then relaxed it for up to 12 steps, towards 0.12 eV/Å. Atoms tagged 0 stayed where the potentials put them, and those tagged 2 moved as one body. The undoped stacks' and crystalline oxides' values were calculated beforehand in the DFT code, with the same PAW files. A threshold shift is the vacuum step of a blank, which is the same stack with a layer of HfO₂, less this stack's.", "check_against_measurements": "This method missed its check: for six elements, differences between mean shifts were 0.32 V off, where 0.25 was allowed and predicting no change gives 0.44. That supports a large change's direction, and not its size. The other quantities are unchecked. No measured shift was compared for Cs.", "limits": "There is no silicon channel, gate metal or fixed charge, and the layer was put at the interface by hand. The potentials have no explicit long-range electrostatics. PET-MAD's energies favour large dipoles more than r²SCAN's do, so it probably exaggerates differences between layers. The slab's free faces can set its gap. The melt's height is fixed by an assumed volume for each oxide, which the added thickness mostly repeats.", "note": "This is one small glass. Its step scatters from glass to glass by 0.6 to 1.2 V, depending on the layer, so only the mean of many is a prediction. A state's shares are as the DFT code divides it among the atoms, and another division would give other shares.", "zero_of_the_shifts": "The blank only adds HfO₂ to HfO₂, which should shift nothing, yet its vacuum step lies 0.26 ± 0.05 V from that of the stack with no layer, for an unknown cause. So the zero of these shifts is unsure by about that much, and those from the blank were mostly more negative than the measured ones.", "threshold_shift_of_all_cells_V": {"mean": -1.752, "standard_error": 0.116, "cells": 122, "mean_from_the_stack_with_no_layer": -1.481}, "r2SCAN": {"vacuum_step_hafnia_less_silica_eV": -1.545, "slab_gap_eV": 2.77, "highest_filled_state_shares": {"Si": 0.04, "O": 0.92, "Hf": 0.0, "Cs": 0.04, "Mg": 0.0}, "lowest_empty_state_shares": {"Si": 0.0, "O": 0.39, "Hf": 0.61, "Cs": 0.0, "Mg": 0.0}, "threshold_shift_V": -0.76, "largest_force_left_eV_per_angstrom": 0.058, "dopants": {"Cs": {"effective_coordination_number": 5.65, "oxygen_bond_angstrom": 3.129, "share_of_its_oxygens_on_Si": 0.84, "share_of_its_oxygens_on_Hf": 0.19}, "Mg": {"effective_coordination_number": 4.14, "oxygen_bond_angstrom": 2.02, "share_of_its_oxygens_on_Si": 0.3, "share_of_its_oxygens_on_Hf": 0.8}}, "Si_O_Si_bridges": 44, "oxygens_on_one_Si": 8, "O_O_bonds": 0}, "structure_from_the_learned_potentials": {"cell_angstrom": [10.5, 10.5, 30.0], "elements": "Si O Si Si Si O O Si O O Si O O O O O Si O Si O O O O Si O Si Si O O O O Si O O O Si Si Si O O O Si Si Si Si O Si O O O O O O Si O O Si O O O O O O O O O Si O O Si O O Hf Hf O O O O Hf O Hf O O O O O O O Hf O O O O Hf Hf O O O Hf Hf O O Hf Hf O O O Hf O O O O O O O Hf Hf O Hf O O O O O O O O Hf O Hf O Hf Hf O O Hf O Hf O Hf O Hf Hf O O Cs Cs Mg O O Cs O Cs Cs Cs Mg O", "tags": "0001010000011000011101010110001101000011101101101010110000110100111010112122212111221112112122221221222122112211222122111122111212112112212211111111111111111", "positions_angstrom": [[4.517, 4.554, 6.225], [3.075, 4.313, 6.918], [4.161, 9.939, 6.242], [8.65, 7.035, 12.013], [8.043, 7.101, 6.308], [3.191, 3.454, 10.492], [4.951, 3.144, 5.569], [3.866, 0.668, 8.723], [1.1, 3.578, 8.585], [8.564, 9.489, 8.674], [5.426, 1.963, 6.586], [1.254, 9.54, 11.641], [4.368, 1.452, 14.846], [9.339, 2.092, 8.313], [1.422, 2.11, 6.478], [8.844, 5.83, 5.711], [1.598, 0.598, 7.058], [2.785, 10.082, 13.815], [3.831, 0.873, 13.508], [6.963, 10.241, 10.711], [9.036, 8.365, 6.37], [4.528, 5.995, 12.001], [6.899, 2.22, 7.151], [9.965, 4.217, 11.992], [2.257, 0.732, 8.537], [5.62, 6.78, 11.229], [8.421, 9.651, 10.28], [7.51, 6.721, 7.805], [4.508, 1.939, 7.94], [8.569, 0.456, 6.416], [9.773, 5.876, 11.782], [9.722, 8.056, 14.781], [5.689, 4.797, 7.332], [8.447, 9.532, 18.149], [2.621, 10.382, 6.023], [6.006, 6.187, 8.104], [9.541, 4.578, 6.427], [8.461, 1.982, 6.932], [5.229, 8.389, 11.071], [5.722, 6.153, 9.67], [9.462, 0.279, 10.776], [9.264, 9.726, 7.206], [1.302, 9.754, 13.293], [7.808, 9.41, 16.609], [1.624, 3.633, 7.032], [5.047, 0.164, 12.59], [0.372, 0.462, 11.499], [5.227, 0.574, 5.771], [8.827, 8.227, 10.911], [0.638, 4.596, 6.168], [0.697, 8.582, 14.201], [5.017, 7.252, 7.383], [1.128, 1.7, 10.85], [5.408, 9.992, 11.163], [9.304, 4.631, 8.06], [4.519, 5.859, 5.234], [5.155, 7.275, 5.757], [0.322, 10.137, 7.251], [7.127, 6.525, 11.83], [4.436, 0.393, 10.19], [6.736, 7.377, 5.373], [6.876, 8.071, 16.556], [4.384, 8.617, 5.336], [4.37, 9.854, 7.882], [8.834, 7.674, 13.478], [9.612, 3.647, 10.466], [2.186, 2.817, 11.492], [8.979, 3.137, 5.91], [9.98, 6.868, 15.77], [10.008, 3.449, 8.945], [2.949, 1.969, 12.679], [1.109, 3.942, 12.16], [3.731, 2.942, 23.246], [1.936, 7.178, 20.333], [8.975, 1.531, 22.76], [3.734, 1.569, 24.72], [1.984, 4.06, 22.944], [3.858, 7.924, 21.135], [0.233, 2.945, 23.241], [7.037, 5.457, 20.615], [5.214, 1.737, 20.541], [0.64, 5.582, 20.734], [5.48, 1.531, 22.76], [3.729, 6.829, 24.691], [0.358, 2.775, 21.168], [0.4, 8.457, 21.162], [5.431, 0.064, 19.176], [1.986, 9.316, 22.932], [5.157, 6.152, 20.575], [7.06, 2.738, 21.093], [7.232, 4.39, 24.764], [7.386, 5.062, 17.417], [3.728, 4.387, 24.766], [0.235, 8.199, 23.212], [5.48, 5.538, 24.33], [8.98, 4.056, 22.949], [9.017, 9.324, 15.514], [3.738, 9.625, 24.75], [8.985, 0.275, 24.338], [8.948, 9.222, 20.031], [5.48, 4.057, 22.954], [0.234, 4.39, 24.759], [7.235, 8.196, 23.216], [3.046, 5.078, 17.677], [0.231, 6.829, 24.684], [5.477, 6.784, 22.738], [3.704, 2.926, 21.135], [9.088, 5.856, 20.753], [5.489, 9.314, 22.935], [1.984, 6.789, 22.734], [7.72, 0.304, 20.415], [3.823, 0.146, 21.073], [7.229, 1.571, 24.721], [0.236, 9.627, 24.75], [0.234, 1.57, 24.711], [9.01, 1.972, 20.44], [3.736, 8.197, 23.214], [7.229, 6.83, 24.692], [6.055, 6.509, 17.449], [3.229, 5.544, 20.598], [0.293, 0.566, 13.169], [2.318, 3.521, 18.743], [8.976, 6.786, 22.734], [7.238, 9.626, 24.755], [8.34, 2.233, 18.567], [5.15, 5.084, 18.86], [6.963, 0.251, 16.458], [1.983, 5.538, 24.322], [10.381, 0.325, 20.224], [7.229, 2.943, 23.247], [9.045, 4.103, 19.889], [5.402, 9.204, 20.515], [8.982, 5.537, 24.325], [5.468, 7.627, 19.18], [7.213, 8.359, 21.113], [5.487, 0.275, 24.339], [1.988, 1.533, 22.758], [7.128, 3.933, 19.038], [8.984, 9.314, 22.933], [1.987, 0.275, 24.336], [5.716, 2.512, 18.8], [1.934, 3.912, 20.575], [1.752, 10.259, 20.896], [4.442, 6.014, 16.48], [1.653, 4.886, 16.402], [2.592, 6.079, 13.945], [3.969, 9.764, 16.668], [7.024, 0.833, 18.291], [9.224, 7.229, 19.421], [1.904, 6.559, 18.417], [2.298, 6.197, 10.025], [9.063, 3.61, 13.11], [6.025, 3.243, 10.865], [6.737, 2.941, 15.0], [0.154, 2.532, 15.411], [0.371, 6.145, 17.189], [2.18, 9.085, 19.482]]}, "structure_after_r2SCAN": {"cell_angstrom": [10.5, 10.5, 30.0], "elements": "Si O Si Si Si O O Si O O Si O O O O O Si O Si O O O O Si O Si Si O O O O Si O O O Si Si Si O O O Si Si Si Si O Si O O O O O O Si O O Si O O O O O O O O O Si O O Si O O Hf Hf O O O O Hf O Hf O O O O O O O Hf O O O O Hf Hf O O O Hf Hf O O Hf Hf O O O Hf O O O O O O O Hf Hf O Hf O O O O O O O O Hf O Hf O Hf Hf O O Hf O Hf O Hf O Hf Hf O O Cs Cs Mg O O Cs O Cs Cs Cs Mg O", "tags": "0001010000011000011101010110001101000011101101101010110000110100111010112122212111221112112122221221222122112211222122111122111212112112212211111111111111111", "positions_angstrom": [[4.517, 4.554, 6.225], [3.075, 4.313, 6.918], [4.161, 9.939, 6.242], [8.742, 7.023, 12.031], [8.043, 7.101, 6.308], [3.304, 3.424, 10.471], [4.951, 3.144, 5.569], [3.866, 0.668, 8.723], [1.1, 3.578, 8.585], [8.564, 9.489, 8.674], [5.426, 1.963, 6.586], [1.451, 9.565, 11.53], [4.505, 1.436, 14.868], [9.339, 2.092, 8.313], [1.422, 2.11, 6.478], [8.844, 5.83, 5.711], [1.598, 0.598, 7.058], [2.905, 10.1, 13.779], [3.932, 0.906, 13.519], [7.049, 10.307, 10.712], [9.036, 8.365, 6.37], [4.6, 6.044, 12.006], [6.899, 2.22, 7.151], [10.066, 4.236, 11.96], [2.257, 0.732, 8.537], [5.696, 6.822, 11.232], [8.495, 9.681, 10.287], [7.51, 6.721, 7.805], [4.508, 1.939, 7.94], [8.569, 0.456, 6.416], [9.841, 5.874, 11.669], [10.059, 7.864, 14.746], [5.689, 4.797, 7.332], [9.006, 9.279, 18.159], [2.621, 10.382, 6.023], [6.006, 6.187, 8.104], [9.541, 4.578, 6.427], [8.461, 1.982, 6.932], [5.332, 8.434, 11.072], [5.764, 6.182, 9.677], [9.6, 0.277, 10.71], [9.264, 9.726, 7.206], [1.469, 9.681, 13.191], [8.282, 9.178, 16.648], [1.624, 3.633, 7.032], [5.146, 0.236, 12.571], [0.497, 0.439, 11.464], [5.227, 0.574, 5.771], [8.896, 8.298, 11.014], [0.638, 4.596, 6.168], [0.937, 8.393, 13.973], [5.017, 7.252, 7.383], [1.232, 1.718, 10.887], [5.49, 10.039, 11.149], [9.304, 4.631, 8.06], [4.519, 5.859, 5.234], [5.155, 7.275, 5.757], [0.322, 10.137, 7.251], [7.203, 6.566, 11.832], [4.48, 0.392, 10.176], [6.736, 7.377, 5.373], [7.376, 7.826, 16.602], [4.384, 8.617, 5.336], [4.37, 9.854, 7.882], [9.009, 7.468, 13.56], [9.65, 3.605, 10.476], [2.291, 2.837, 11.493], [8.979, 3.137, 5.91], [10.47, 6.748, 15.774], [10.008, 3.449, 8.945], [3.041, 2.041, 12.737], [1.217, 3.993, 12.095], [4.455, 2.692, 23.285], [2.633, 6.974, 20.39], [9.699, 1.281, 22.8], [4.458, 1.32, 24.76], [2.708, 3.81, 22.983], [4.588, 7.691, 21.185], [0.957, 2.696, 23.281], [7.774, 5.235, 20.676], [5.932, 1.494, 20.591], [1.342, 5.35, 20.834], [6.204, 1.282, 22.799], [4.453, 6.58, 24.73], [1.089, 2.515, 21.201], [1.073, 8.226, 21.202], [6.096, -0.172, 19.226], [2.71, 9.067, 22.971], [5.874, 5.914, 20.617], [7.794, 2.503, 21.14], [7.956, 4.141, 24.804], [8.041, 4.864, 17.442], [4.452, 4.138, 24.806], [0.959, 7.95, 23.252], [6.204, 5.288, 24.369], [9.704, 3.807, 22.989], [9.442, 9.162, 15.505], [4.462, 9.376, 24.79], [9.709, 0.026, 24.377], [9.637, 8.996, 20.013], [6.204, 3.808, 22.993], [0.958, 4.14, 24.798], [7.959, 7.947, 23.256], [3.406, 4.898, 17.637], [0.955, 6.58, 24.723], [6.201, 6.535, 22.777], [4.421, 2.703, 21.174], [9.81, 5.655, 20.754], [6.213, 9.065, 22.974], [2.708, 6.54, 22.773], [8.415, 0.061, 20.448], [4.531, -0.086, 21.148], [7.953, 1.322, 24.761], [0.96, 9.378, 24.79], [0.958, 1.321, 24.75], [9.728, 1.753, 20.459], [4.46, 7.948, 23.253], [7.953, 6.58, 24.732], [6.595, 6.217, 17.468], [3.921, 5.337, 20.592], [0.387, 0.441, 13.132], [2.94, 3.323, 18.781], [9.7, 6.536, 22.774], [7.962, 9.377, 24.795], [9.041, 2.0, 18.605], [5.914, 4.831, 18.954], [7.43, 0.02, 16.537], [2.707, 5.288, 24.362], [11.056, 0.076, 20.206], [7.953, 2.694, 23.286], [9.776, 3.899, 19.907], [6.124, 8.96, 20.535], [9.706, 5.288, 24.364], [6.157, 7.379, 19.214], [7.975, 8.092, 21.121], [6.211, 0.026, 24.378], [2.712, 1.284, 22.798], [7.834, 3.733, 19.074], [9.708, 9.065, 22.972], [2.711, 0.026, 24.375], [6.441, 2.278, 18.866], [2.652, 3.702, 20.627], [2.449, 10.074, 20.959], [4.936, 5.71, 16.554], [1.887, 4.778, 16.559], [2.775, 5.925, 14.02], [4.481, 9.692, 16.685], [7.687, 0.626, 18.346], [10.042, 6.95, 19.304], [2.451, 6.433, 18.487], [2.399, 6.191, 9.989], [9.222, 3.644, 13.129], [6.096, 3.3, 10.94], [7.081, 2.62, 14.996], [0.432, 2.544, 15.346], [0.643, 6.164, 17.436], [2.908, 8.891, 19.579]]}, "run_times": ["melt and quench of 2 cells with the learned potential PET-MAD, 64 runs (157 atoms): 2,923 to 5,324 s each on 4 vCPUs (AMD EPYC, Intel Xeon).", "r²SCAN relaxation, 126 runs (157 atoms): 111 to 1,093 s each on 16 vCPUs (AMD EPYC, Intel Xeon).", "HSE06 single point, 4 runs (157 atoms): 379 to 848 s each on 16 vCPUs (AMD EPYC, Intel Xeon)."]}